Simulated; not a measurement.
{"formula": "Mn3Cr3Te8", "space_group": "R-3m", "property": "plasma frequency and Fermi velocity", "method": {"name": "r²SCAN+rVV10", "program": "The DFT code and BoltzTraP2 26.3.1", "known_error": "In our tests on 28 metals, its plasma frequencies missed the measured ones by 13% in the median and were mostly too high, most of all in the magnets Fe and FeSn, at 1.7 and 2.6 times the measured."}, "notes": ["BoltzTraP2 interpolated the bands from 65 irreducible k-points. The sums over the Fermi surface are at 300 K, without spin–orbit coupling. The plasma frequency is Drude's, unscreened. All electrons are taken to have one mean free path λ, which isn't calculated. Correlations that make electrons heavier are left out.", "These are the figures of the magnetic order that is given, and can change much with that order.", "The remaining notes are on the crystal's structure and ground state.", "r²SCAN+rVV10 can give a metal moments that are too large, or that the real one lacks, and can choose the wrong order."], "caution": "The crystal's structure or ground state is in some doubt; see the notes after the results.", "values": {"plasma_frequency_eV": 1.59, "rms_fermi_velocity_1e5_m_per_s": 3.57, "resistivity_times_mean_free_path_1e-16_ohm_m2": 75.1, "lowest_plasma_frequency_eV": 1.09, "highest_plasma_frequency_eV": 1.79, "resistivity_times_mean_free_path_along_best_axis_1e-16_ohm_m2": 61.1, "resistivity_times_mean_free_path_along_worst_axis_1e-16_ohm_m2": 138, "spin_polarisation_of_current_percent": 100}, "structure": {"cell": {"a": 8.135, "c": 19.917}, "sites": [["Mn", "3a", 0, 0, 0], ["Mn", "6c", 0, 0, 0.3753], ["Cr", "9d", 0.5, 0, 0.5], ["Te", "6c", 0, 0, 0.2399], ["Te", "18h", 0.1546, 0.8454, 0.088]], "relaxed_in": "r²SCAN+rVV10", "starting_structure": "a calculated one from the Alexandria database"}, "ground_state": {"method": "r²SCAN+rVV10", "program": "dft", "energy_above_hull_meV_per_atom": 15, "magnetic_order": "ferromagnetic"}, "notes_on_the_results": {"notes": ["The plasma frequency is 1.79 eV in the ab plane and 1.09 along c, with a root mean square of 1.59.", "The resistivity times λ is 61.1 × 10⁻¹⁶ Ω m² in the ab plane and 138 along c, with a harmonic mean of 75.1.", "The mean plasma frequency is 1.59 eV for the majority spin and 0.00 eV for the minority spin, which add in squares. In these sums the two spins have 0.21 and 0.00 states per eV and atom. With one relaxation time, the current's spin polarisation is 100%, in favour of the majority spin.", "The remaining notes are on the crystal's structure and ground state.", "The Mn ions lie on a symmetry axis and, by a rough count from the net moment, may have their d level partly filled, and no run started from a Jahn–Teller distortion that alternates from ion to ion. So r²SCAN+rVV10 could have missed a gap that needs such a distortion, or an order of the orbitals or charges."]}, "run_times": {"this_property": ["r²SCAN+rVV10 single point with band energies, 3 runs (14 atoms, 6×6×6 k-mesh, spin-polarised): from 30 s (bands at 32 k-points) to 81 s (bands at 320 k-points) on 16 vCPUs, summing to 2.4 min.", "BoltzTraP2, band interpolation and Boltzmann transport, 2 runs (14 atoms, 8 bands): 3 s (32 irreducible k-points) and 3 s (65 irreducible k-points) on 4 vCPUs (Intel Xeon).", "Together these used 39 vCPU-minutes."]}}